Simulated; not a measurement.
{"formula": "Pb2NpCl8", "space_group": "C2/m", "property": "band gap", "method": {"name": "HSE06, without phonons or spin–orbit coupling", "program": "dft", "known_error": "We have no test on such magnets, and in our tests on four magnetic dioxides of actinides HSE06 missed the measured gap by 0.3 eV on average."}, "notes": ["Spin–orbit coupling, which is left out, splits a partly filled f shell, and may change this gap markedly.", "Coordinates of k are in the reciprocal axes of the conventional cell.", "The remaining notes are on the crystal's structure and ground state.", "A partly filled 5f shell has several states in r²SCAN, and a calculation can end in one that is up to 0.1 eV per atom above the lowest, with another gap and another ranking of the magnetic orders.", "The ground state's moments on neptunium are the spins alone, without the orbital moments that spin–orbit coupling brings. The real moments on neptunium, and their order, may be quite different, or they may vanish.", "r²SCAN puts the filled 5f levels of neptunium too high and the empty ones too low, so the real gap may be much wider than r²SCAN's, as it was by 1.5 to 2 eV in our tests of three dioxides.", "r²SCAN+rVV10 can choose the wrong magnetic order, or give one to a crystal that really has none."], "caution": "The crystal's structure or ground state is in some doubt; see the notes after the results.", "structure": {"cell": {"a": 12.098, "b": 9.174, "c": 6.133, "beta": 108.47}, "sites": [["Pb", "4i", 0.3476, 0, 0.5969], ["Np", "2a", 0, 0, 0], ["Cl", "4i", 0.1253, 0, 0.7364], ["Cl", "4i", 0.4144, 0, 0.199], ["Cl", "8j", 0.1463, 0.1953, 0.2486]], "relaxed_in": "r²SCAN+rVV10", "starting_structure": "a calculated one from the Alexandria database"}, "values": {"band_gap_eV": 3.15, "gap_type": "direct", "valence_top_at": "zone-boundary point k = (1, 0, −0.5)", "conduction_bottom_at": "zone-boundary point k = (1, 0, −0.5)", "least_direct_gap_eV": 3.15, "band_gap_with_spin_orbit_eV": null}, "ground_state": {"method": "r²SCAN+rVV10", "program": "dft", "energy_above_hull_meV_per_atom": 33, "band_gap_eV": 1.65, "band_gap_with_spin_orbit_eV": 1.41, "magnetic_order": "ferromagnetic", "kind_of_order_is_decided_in_this_method": false}, "notes_on_the_results": {"notes": ["Both edges belong to the majority spin.", "HSE06 with spin–orbit coupling isn't set up here for magnets. The change that the coupling makes in r²SCAN+rVV10 would leave a gap of 2.91 eV, but what it does to this partly filled shell there needn't hold in HSE06.", "The remaining notes are on the crystal's structure and ground state.", "The magnetic order is undecided, since the lowest states are too close to rank with confidence."]}, "run_times": {"this_property": ["HSE06 single point with band energies, 2 runs (11 atoms, 30 k-points, bands at 7 k-points, spin-polarised): 4.4 to 8.8 min each on 16 vCPUs (Intel Xeon).", "PBEsol+U single point, 2 runs (11 atoms, 9 k-points, spin-polarised): 13 to 24 s each on 4 vCPUs (Intel Xeon).", "PBEsol+U search for the lowest filling of the orbitals (11 atoms, 9 k-points, spin-polarised, light settings): 49 s on 4 vCPUs (Intel Xeon).", "Together these used 3.6 vCPU-hours."]}}